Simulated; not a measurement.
{"formula": "Sr2GaGeN", "space_group": "P2_1/m", "property": "point defect", "of": {"defect": "Li on Sr's site", "site": ["Sr", "2e", 0.2016, 0.25, 0.9661]}, "method": {"name": "r²SCAN supercell at one k-point, searched from several starting structures in PBEsol, corrected for its size, and set against HSE06's band edges", "program": "VASP 6.6.1, with our DFT code for the band edges and the permittivity, and pydefect 0.10.1 for the correction", "known_error": "Twenty-four acceptors' levels were 0.26 eV from measured ones on average, and mostly too deep; formation energies were 0.5 eV off for Schottky and Frenkel pairs, nearly all in halides, and a like calculation of neutral oxygen vacancies was 0.8 eV off."}, "notes": ["Charges from +1 to −1 were calculated, in a supercell of 50 atoms whose images lie 10.1 Å apart. There, at one mean-value k-point, away from Γ, VASP relaxed twelve defect structures with PBEsol, and then, with r²SCAN, the best at each charge that the defect held. A relaxation stops, often at its first step in the second functional, once it is predicted to gain under 4 meV more in the first or 8 meV in the second, and that gain is counted. One that runs out of steps may have up to 50 meV left. The size correction (after Kumagai and Oba) uses a static permittivity of 15 to 29 by axis. Of two sites it is on the one that is lowest at a charge of −1, by 0.06 eV in PBEsol. Its other charges were started only there, and on another site its levels may differ.", "N₂ is taken as no richer than at 1000 K and 1 bar, and all else is at 0 K.", "Only the nearest neighbours are listed, so longer bonds may be left out."], "caution": "Some of these results are doubtful; see the notes after them.", "values": {"host_band_gap_eV": 0.5, "stable_charges": [0, -1], "transition_levels": [{"charges": "0/-1", "above_valence_band_eV": 0.01, "below_conduction_band_eV": 0.49, "kind": "shallow acceptor"}], "formation_energy_with_fermi_level_at_valence_band_top_eV": {"0": 1.43, "-1": 1.43}, "formation_energy_with_fermi_level_in_mid_gap_eV": 1.18, "growth_for_these_energies": {"favours_the_defect": "most", "chemical_potentials_from_elements_at_0_K_eV": {"Li": -0.5, "Sr": -1.07}, "in_equilibrium_with": ["N₂ gas at 1000 K and 1 bar", "solid Sr₂Ga₃Ge from OQMD", "solid Li₃GaN₂ from the Materials Project", "solid LiSrGe₂ from the Materials Project"]}}, "structure": {"cell": {"a": 6.915, "b": 4.065, "c": 8.772, "beta": 108.63}, "sites": [["Sr", "2e", 0.1871, 0.25, 0.3776], ["Sr", "2e", 0.2016, 0.25, 0.9661], ["Ga", "2e", 0.5351, 0.25, 0.7533], ["Ge", "2e", 0.6747, 0.25, 0.2987], ["N", "2e", 0.8224, 0.25, 0.8293]], "relaxed_in": "r²SCAN", "starting_structure": "a calculated one from the Materials Project"}, "ground_state": {"method": "r²SCAN", "program": "our DFT code", "energy_above_hull_meV_per_atom": 0, "magnetic_order": "none"}, "notes_on_the_results": {"notes": ["Aligned by the mean electrostatic potential, HSE06's valence-band top lies 0.20 eV below r²SCAN's, and its conduction-band bottom 0.10 eV above r²SCAN's, whose gap is 0.20 eV with the supercell's settings. Unless it is said below, a deep level stays put while those edges move, so its depth changes by that edge's shift.", "The level (0/−1) is shallow: no deeper state of its hole was found by a search that began in PBEsol, and a hydrogen-like model with a calculated band mass of 0.22 free-electron masses binds it by under 0.01 eV.", "At a charge of −1, it has 3 N at 2.08 to 2.76 Å, where Sr had 3 N at 2.51 to 2.75 Å and 2 Ge at 3.39 Å (of which 2 Ge are now 3.73 to 3.78 Å away), and lies 0.5 Å off the site.", "With the Fermi level at the valence-band top, the formation energy is 3.58 eV at a charge of +1. By these runs that charge is never stable, and in a larger cell the defect may not keep it.", "The remaining notes are on the crystal's structure and ground state.", "In r²SCAN, a gap as narrow as this crystal's is often half the real one, or less."]}, "run_times": {"this_property": ["Our DFT code, r²SCAN single point (10 atoms, 36 k-points): 8 s on 4 vCPUs (AMD EPYC).", "Our DFT code, HSE06 single point with band energies (10 atoms, 72 k-points, bands at 3 k-points): 1.8 min on 16 vCPUs (AMD EPYC).", "Our DFT code, r²SCAN single point with band energies (10 atoms, 96 k-points, bands at 4 k-points): 13 s on 4 vCPUs (AMD EPYC).", "Our DFT code, r²SCAN DFPT Γ-point phonons, permittivity and Born charges with their ground state (10 atoms, 96 k-points, 672-point k-mesh for the density and further k-points of its own for the field's response): 3.1 min on 16 vCPUs (AMD EPYC).", "pydefect, finite-size charge corrections, 11 runs: 2 to 5 s each on 4 vCPUs, summing to 27 s.", "Its runs, timed or not, include those on the perfect crystal, and any on an element, but not those behind its hull of competing phases."]}}